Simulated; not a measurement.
{"formula": "Mn3RhPt4", "space_group": "Cmmm", "property": "plasma frequency and Fermi velocity", "method": {"name": "r²SCAN", "program": "The DFT code and BoltzTraP2 26.3.1", "known_error": "In our tests on 28 metals, its plasma frequencies missed the measured ones by 13% in the median and were mostly too high, most of all in the magnets Fe and FeSn, at 1.7 and 2.6 times the measured."}, "notes": ["BoltzTraP2 interpolated the bands from 1884 irreducible k-points. The sums over the Fermi surface are at 300 K, without spin–orbit coupling. The plasma frequency is Drude's, unscreened. All electrons are taken to have one mean free path λ, which isn't calculated. Correlations that make electrons heavier are left out.", "These are the figures of the magnetic order that is given, and can change much with that order.", "The remaining notes are on the crystal's structure and ground state.", "r²SCAN can give a metal moments that are too large, or that the real one lacks, and can choose the wrong order.", "r²SCAN's large moments on Mn made several metals' volumes over 5% too large in our tests."], "values": {"plasma_frequency_eV": 4.32, "rms_fermi_velocity_1e5_m_per_s": 4.16, "resistivity_times_mean_free_path_1e-16_ohm_m2": 12.6, "lowest_plasma_frequency_eV": 4.06, "highest_plasma_frequency_eV": 4.71, "resistivity_times_mean_free_path_along_best_axis_1e-16_ohm_m2": 11.2, "resistivity_times_mean_free_path_along_worst_axis_1e-16_ohm_m2": 15.2, "spin_polarisation_of_current_percent": 13}, "structure": {"cell": {"a": 7.619, "b": 7.837, "c": 3.917}, "sites": [["Mn", "2a", 0, 0, 0], ["Mn", "4j", 0, 0.2625, 0.5], ["Rh", "2b", 0.5, 0, 0], ["Pt", "4e", 0.25, 0.25, 0], ["Pt", "4h", 0.2407, 0, 0.5]], "relaxed_in": "r²SCAN", "starting_structure": "a calculated one from the Open Quantum Materials Database"}, "ground_state": {"method": "r²SCAN", "program": "dft", "energy_above_hull_meV_per_atom": 22, "magnetic_order": "ferrimagnetic"}, "notes_on_the_results": {"notes": ["The plasma frequency is 4.71 eV along b, 4.17 along c and 4.06 along a, with a root mean square of 4.32.", "The resistivity times λ is 11.2 × 10⁻¹⁶ Ω m² along b, 12.0 along c and 15.2 along a, with a harmonic mean of 12.6.", "The mean plasma frequency is 3.24 eV for the majority spin and 2.86 eV for the minority spin, which add in squares. In these sums the two spins have 0.25 and 0.36 states per eV and atom, with root-mean-square velocities of 4.87 and 3.58 × 10⁵ m/s. With one relaxation time, the current's spin polarisation is 13%, in favour of the majority spin."]}, "run_times": {"this_property": ["r²SCAN single point with band energies, 11 runs (8 atoms, 800 k-points, spin-polarised): from 14 s (bands at 113 k-points) to 26 s (bands at 320 k-points) on 16 vCPUs (AMD EPYC), summing to 3.9 min.", "BoltzTraP2, band interpolation and Boltzmann transport, 4 runs (8 atoms, 14 bands): from 11 s (283 irreducible k-points) to 40 s (1,884 irreducible k-points) on 4 vCPUs (AMD EPYC), summing to 78 s.", "Together these used 68 vCPU-minutes."]}}